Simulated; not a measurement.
{"formula": "DyErO2Br2", "space_group": "P4mm", "property": "refractive index and optical absorption", "method": {"name": "r²SCAN+rVV10 by independent particles, moved to HSE06's gap, without excitons, local fields, phonons or spin–orbit coupling", "program": "our DFT code", "known_error": "We have no test with 4f electrons held in the core, and in our tests on 54 other crystals with direct gaps over 1.2 eV, it missed the refractive index measured below the gap by 3% on average."}, "notes": ["Local fields would lower the index and the absorption most for light polarised perpendicular to its layers. In our tests on four layered semiconductors, that index less the one within the layers was 0.2 to 0.6 too high, so a large birefringence may be half the real one, and a small one many times too small or of the wrong sign. The 4f electrons of Dy and Er are held in the core, so every transition from or to them is missing, and the real crystal can absorb light below these onsets.", "The remaining notes are on the crystal's structure and ground state.", "Dy and Er are calculated as trivalent, with their 4f electrons held in the core, so those moments and levels are left out. Their PAW files are pslibrary's, regenerated with an added f projector that was set by agreement with VASP.", "The gap in r²SCAN+rVV10 is usually too narrow, but the 4f levels that are left out, above all Pr's and Tb's, can really lie inside a wide gap, and make the real one narrower still."], "values": {"refractive_index_at_long_wavelengths": 1.99, "electronic_permittivity": 3.95, "refractive_index_at_589_nm": 2.03, "refractive_index_at_589_nm_by_polarisation": {"across c": 2.06, "along c": 1.96}, "birefringence_at_long_wavelengths": 0.096, "birefringence_at_589_nm": 0.104, "abbe_number": 39, "onset_of_direct_absorption_at_1_per_μm_eV": 6.03, "onset_above_band_gap_eV": 0.47, "onset_of_direct_absorption_at_10_per_μm_eV": 6.48, "direct_absorption_at_589_nm_per_μm": 0, "efficiency_of_an_ideal_solar_cell_0.5_μm_thick_by_direct_absorption_percent": 0.0}, "structure": {"cell": {"a": 3.796, "c": 8.233}, "sites": [["Dy", "1a", 0, 0, 0], ["Er", "1b", 0.5, 0.5, 0.2726], ["O", "2c", 0.5, 0, 0.1388], ["Br", "1a", 0, 0, 0.4704], ["Br", "1b", 0.5, 0.5, 0.8035]], "relaxed_in": "r²SCAN+rVV10", "starting_structure": "a calculated one from the Open Quantum Materials Database"}, "ground_state": {"method": "r²SCAN+rVV10", "program": "our DFT code", "energy_above_hull_meV_per_atom": 1, "magnetic_order_without_4f_moments": "none"}, "notes_on_the_results": {"notes": ["Every transition is moved up by 0.73 eV, which makes the least direct gap 5.56 eV, as in HSE06. That is also its band gap.", "The transition across r²SCAN+rVV10's least direct gap, at Γ, is weak: its Kane energy 2|p|²/m is 0.06 eV, as a mean over polarisations (0.00 across c and 0.18 along c). The first transition at that point whose mean Kane energy is 1 eV or more lies 0.39 eV higher.", "Direct absorption that is under 1 per μm, but can still matter in a thick piece, begins at the least direct gap of 5.56 eV.", "Some polarisation reaches 1 per μm at 5.96 eV, and at 6.05 eV all of them do, a spread of 0.09 eV. By axis, it is first reached at 6.05 eV across c and 5.96 eV along c.", "Up to 13 eV, the mean ε₂, smoothed by 0.1 eV, has peaks of 7.0 at 7.4 eV, 7.7 at 8.8 eV and 7.8 at 9.5 eV.", "The onsets share the error of HSE06's gap. In our tests on crystals other than halides to which it gave 4 to 6 eV, HSE06 missed 14 measured band gaps by 0.4 eV on average, nearly always too narrow, and 28 edges of absorption by as much, either way."]}, "run_times": {"this_property": ["Our DFT code, HSE06 single point with band energies (6 atoms, 75 k-points, bands at 3 k-points): 38 s on 16 vCPUs (Intel Xeon).", "Our DFT code, r²SCAN+rVV10 single point with independent-particle optics (6 atoms, 128 k-points, 58 bands, k·p interpolation between the k-points): 38 s on 4 vCPUs (Intel Xeon).", "Our DFT code, r²SCAN+rVV10 single point with independent-particle optics (6 atoms, 128 k-points, 1 k-point for the optics, 25 empty bands): 17 s on 4 vCPUs (Intel Xeon).", "Together these used 14 vCPU-minutes."]}}